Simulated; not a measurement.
{"formula": "NdCr4Al8", "space_group": "I4/mmm", "property": "surface energy and work function", "of": {"face": "(1 1 0)", "termination": "half a plane of Cr, with 2 Al at 0.96 Å beneath it as cut"}, "method": {"name": "r²SCAN on a slab", "program": "our DFT code", "known_error": "In our r²SCAN tests on four faces of Fe and Ni, work functions were 0.25 to 1.0 eV too low, and Fe's mean surface energy matched measurement; other magnets' are untested."}, "notes": ["The slab was started in the crystal's magnetic order, and no other was tried at the face.", "The surface stress is rough: in our test on one face of a metal, it went from 0.8 to 1.9 N/m with the mesh and the thickness.", "The moments are sizes, for each element's outermost atoms, however deep those lie. Each is within a sphere whose radius is about 0.4 of its atom's shortest bond, so a change in that bond at the face changes the value by that alone.", "The cut leaves half of one plane on each side, and a face that ends in a whole plane can have very different values.", "The cut breaks 29.8 Al–Al (2.72 to 3.24 Å), 23.9 Cr–Al (2.63 to 2.77 Å) and 6.0 Nd–Cr (3.47 Å) bonds per nm², for the two new faces together.", "The slab is bare and stoichiometric. A learned potential (PET-OMat) chose its cut and starting positions, from which r²SCAN relaxed it. A reconstruction may have been missed, and no other thickness was tried.", "The remaining notes are on the crystal's structure and ground state.", "Nd is calculated as trivalent, with its 4f electrons held in the core, so their moment and levels are left out. Its PAW file is pslibrary's, regenerated with an added f projector that was set by agreement with VASP.", "r²SCAN puts the magnetic metals Cr, Fe and Co too low in energy beside many of their compounds, so one that has been made can seem unstable, most of all where that element is among its competing phases.", "r²SCAN can give a metal moments that are too large, or that the real one lacks, and can choose the wrong order."], "structure": {"cell": {"a": 9.092, "c": 5.212}, "sites": [["Nd", "2a", 0, 0, 0], ["Cr", "8f", 0.25, 0.25, 0.25], ["Al", "8i", 0.3505, 0, 0], ["Al", "8j", 0.2724, 0.5, 0]], "relaxed_in": "r²SCAN", "starting_structure": "a calculated one from the Materials Project", "slab": {"atoms": 52, "thickness_A": 12.9, "surface_cell": {"a": 5.21, "b": 12.86, "gamma": 90.0}}}, "values": {"surface_energy_J_per_m2": 1.76, "work_function_eV": 4.26, "tensile_surface_stress_averaged_over_directions_N_per_m": 1.1, "outer_atoms_move_out_from_slab_middle_A": {"Cr": -0.12}, "moment_within_spheres_of_topmost_atoms_μB": {"Cr": 3.45}, "their_moment_within_spheres_in_the_crystal_μB": {"Cr": 2.97}}, "ground_state": {"method": "r²SCAN", "program": "our DFT code", "energy_above_hull_meV_per_atom": 4, "magnetic_order_without_4f_moments": "antiferromagnetic"}, "notes_on_the_results": {"notes": ["Another cut of this face gives 1.7 J/m², as the mean of its two sides.", "Another cut of this face gives 1.74 J/m², as the mean of its two sides."]}, "run_times": {"this_property": ["The learned potential PET-OMat, first guess at the structure, which DFT may not use (26 atoms): 8 s on 4 vCPUs (AMD EPYC).", "The learned potential PET-OMat, screening and relaxations of candidate slabs, 4 runs: from 46 s (at most 96 atoms, 1 face) to 3.5 min (at most 200 atoms, 6 faces) on 16 vCPUs (AMD EPYC), summing to 7.9 min.", "Our DFT code, r²SCAN relaxation in a fixed cell, 6 runs (spin-polarised, cell with vacuum): from 53 s (52 atoms, 21 k-points, 4 steps) to 4.7 min (78 atoms, 16 k-points, 6 steps) on 16 vCPUs (AMD EPYC), summing to 15 min.", "Our DFT code, r²SCAN single point, 9 runs (spin-polarised): from 68 s (26 atoms, 528 k-points) to 7.3 min (78 atoms, 36 k-points, cell with vacuum) on 16 vCPUs, summing to 25 min.", "Together these used 13 vCPU-hours.", "These runs were for 6 cuts of its faces together."]}}